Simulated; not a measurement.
{"formula": "Sc4Rh7Ge6", "space_group": "Im-3m", "property": "electric field gradients and quadrupole couplings", "method": {"name": "r²SCAN", "program": "dft", "known_error": "In our tests on 74 crystals, 83 quadrupole couplings of various elements lay typically 10% from the measured ones, and within 25% four times in five, though small ones can be far off."}, "notes": ["The gradients are for atoms at rest. Vzz is the tensor's principal value of largest size. A coupling is the size of eQVzz/h, for the isotope's tabulated quadrupole moment Q (Stone, IAEA, INDC(NDS)-0833, 2021). A site's number counts its element's sites in the structure's order."], "caution": "Some of these results are doubtful; see the notes after them.", "values": {"sites": {"Sc": {"Vzz_1e21_V_per_m2": 6.02, "asymmetry": 0.0, "Vzz_axis": "along ⟨111⟩", "isotope": "45Sc", "quadrupole_coupling_size_MHz": 32.0, "highest_NQR_line_MHz": 6.86}, "Rh1": {"Vzz_1e21_V_per_m2": 0.0}, "Rh2": {"Vzz_1e21_V_per_m2": 1.61, "asymmetry": 0.0}, "Ge": {"Vzz_1e21_V_per_m2": 0.76, "asymmetry": 0.0, "isotope": "73Ge", "quadrupole_coupling_size_MHz": 3.59, "highest_NQR_line_MHz": 0.598}}}, "structure": {"cell": {"a": 8.122}, "sites": [["Sc", "8c", 0.25, 0.25, 0.25], ["Rh", "2a", 0, 0, 0], ["Rh", "12d", 0.25, 0, 0.5], ["Ge", "12e", 0.3152, 0, 0]], "relaxed_in": "r²SCAN", "starting_structure": "a calculated one from the Materials Project"}, "ground_state": {"method": "r²SCAN", "program": "dft", "energy_above_hull_meV_per_atom": 0, "magnetic_order": "none"}, "notes_on_the_results": {"notes": ["Among the atoms of Sc, Vzz lies along 4 different directions.", "At Rh2 and Ge, a coarser mesh of k-points may change the gradient by up to a quarter, or by 0.04 × 10²¹ V/m² where it is small."]}, "run_times": {"this_property": ["r²SCAN single point with electric field gradients (17 atoms, 9×9×9 k-mesh): 9 s on 16 vCPUs (AMD EPYC).", "r²SCAN single point with electric field gradients (17 atoms, 7×7×7 k-mesh): 12 s on 4 vCPUs (AMD EPYC).", "Together these used 3.2 vCPU-minutes."]}}